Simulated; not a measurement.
{"formula": "RaMn(AsO4)2", "space_group": "C2/m", "property": "Bader charges", "method": {"name": "r²SCAN+U (U = 1.7 eV on Mn), with Bader's analysis of the density", "program": "our DFT code", "known_error": "In our tests on over 100 crystals, our DFT code's and VASP's mean charges of an element differed by 0.01 e in the median, and by about 0.3 e at most, in perchlorates, where our DFT code's match a calculation with all the electrons."}, "notes": ["Sites are numbered by element in the order of the structure's list, and are given only where an element's atoms differ by 0.05 e or more.", "A Bader charge is not an oxidation state: in a salt it's usually smaller, and in an alloy it also counts how the atoms share the space.", "Our own script averages the atoms' charges, and gives any maximum of the density on a bond between two like atoms of a non-metal or metalloid to those atoms.", "The values leave out spin–orbit coupling.", "The remaining notes are on the crystal's structure and ground state.", "Nearly all the compounds of Ra from which the hull is built are copies of like elements' compounds, so a missing competing phase is likelier than usual.", "In our tests on oxides, the gap in r²SCAN with a U missed measured ones by 0.5 eV on average, and was about as often too wide as too narrow.", "r²SCAN+U can choose the wrong magnetic order, or give one to a crystal that really has none."], "values": {"mean_charges_e": {"Ra": 1.74, "Mn": 2.11, "As": 2.83, "O": -1.19}, "charges_of_unlike_sites_e": {"O1": -1.13, "O2": -1.26, "O3": -1.18}, "mean_basin_volumes_Å3": {"Ra": 28.9, "Mn": 6.5, "As": 7.9, "O": 15.0}}, "structure": {"cell": {"a": 8.174, "b": 5.351, "c": 7.953, "beta": 95.27}, "sites": [["Ra", "2a", 0, 0, 0], ["Mn", "2c", 0, 0, 0.5], ["As", "4i", 0.3722, 0, 0.6869], ["O", "4i", 0.229, 0, 0.5215], ["O", "4i", 0.318, 0, 0.8835], ["O", "8j", 0.003, 0.2447, 0.3264]], "relaxed_in": "r²SCAN+U (U = 1.7 eV on Mn)", "starting_structure": "a guess, made by putting other elements into another crystal's structure, with its cell estimated from like compounds, by learned potentials and a fit to DFT's volumes"}, "ground_state": {"method": "r²SCAN+U", "program": "our DFT code", "energy_above_hull_meV_per_atom": 0, "magnetic_order": "antiferromagnetic"}, "run_times": {"this_property": ["Our DFT code, r²SCAN+U single point with Bader charges (24 atoms, 120 k-points, spin-polarised): 2.0 min on 16 vCPUs (Intel Xeon)."]}}